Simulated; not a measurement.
{"formula": "TlCo3O6", "space_group": "C2/m", "property": "Bader charges", "method": {"name": "r²SCAN+U (U = 2.3 eV on Co), with Bader's analysis of the density", "program": "our DFT code", "known_error": "In our tests on over 100 crystals, our DFT code's and VASP's mean charges of an element differed by 0.01 e in the median, and by about 0.3 e at most, in perchlorates, where our DFT code's match a calculation with all the electrons."}, "notes": ["A Bader charge is not an oxidation state: in a salt it's usually smaller, and in an alloy it also counts how the atoms share the space.", "Our own script averages the atoms' charges, and gives any maximum of the density on a bond between two like atoms of a non-metal or metalloid to those atoms.", "The values leave out spin–orbit coupling.", "The remaining notes are on the crystal's structure and ground state.", "In a compound of low-spin Fe, Co or Ni without moments, the gap in r²SCAN+U can be too wide as well as too narrow."], "values": {"mean_charges_e": {"Tl": 1.62, "Co": 1.5, "O": -1.02}, "mean_basin_volumes_Å3": {"Tl": 18.4, "Co": 7.0, "O": 11.8}}, "structure": {"cell": {"a": 4.865, "b": 8.405, "c": 5.675, "beta": 107.53}, "sites": [["Tl", "2a", 0, 0, 0], ["Co", "2d", 0, 0.5, 0.5], ["Co", "4h", 0, 0.1662, 0.5], ["O", "4i", 0.2221, 0, 0.6849], ["O", "8j", 0.2369, 0.3384, 0.6851]], "relaxed_in": "r²SCAN+U (U = 2.3 eV on Co)", "starting_structure": "a calculated one, made by putting other elements into a structure from the Materials Project or the Crystallography Open Database and relaxing it with the learned potential PET-OMat"}, "ground_state": {"method": "r²SCAN+U", "program": "our DFT code", "energy_above_hull_meV_per_atom": 44, "magnetic_order": "none"}, "run_times": {"this_property": ["Our DFT code, r²SCAN+U single point with Bader charges (10 atoms, 360 k-points): 56 s on 4 vCPUs (Intel Xeon)."]}}